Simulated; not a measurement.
{"formula": "CaMn2SbO4", "space_group": "C2/c", "property": "Bader charges", "method": {"name": "r²SCAN+U (U = 1.7 eV on Mn), with Bader's analysis of the density", "program": "our DFT code", "known_error": "In our tests on over 100 crystals, our DFT code's and VASP's mean charges of an element differed by 0.01 e in the median, and by about 0.3 e at most, in perchlorates, where our DFT code's match a calculation with all the electrons."}, "notes": ["Sites are numbered by element in the order of the structure's list, and are given only where an element's atoms differ by 0.05 e or more.", "A Bader charge is not an oxidation state: in a salt it's usually smaller, and in an alloy it also counts how the atoms share the space.", "Our own script averages the atoms' charges, and gives any maximum of the density on a bond between two like atoms of a non-metal or metalloid to those atoms.", "Electrons between the atoms, as in an electride, count as an atom's unless the density has a maximum there.", "The values leave out spin–orbit coupling.", "The remaining notes are on the crystal's structure and ground state.", "r²SCAN+U can choose the wrong magnetic order, or give one to a crystal that really has none."], "caution": "The crystal's structure or ground state is in some doubt; see the notes after the results.", "values": {"mean_charges_e": {"Ca": 1.56, "Mn": 1.48, "Sb": 1.13, "O": -1.41}, "charges_of_unlike_sites_e": {"Mn1": 1.51, "Mn2": 1.44}, "mean_basin_volumes_Å3": {"Ca": 11.5, "Mn": 10.7, "Sb": 20.0, "O": 13.6}}, "structure": {"cell": {"a": 8.833, "b": 9.066, "c": 6.571, "beta": 125.39}, "sites": [["Ca", "4c", 0.25, 0.25, 0], ["Mn", "4a", 0, 0, 0], ["Mn", "4d", 0.25, 0.25, 0.5], ["Sb", "4b", 0, 0.5, 0], ["O", "8f", 0.0311, 0.2486, 0.5364], ["O", "8f", 0.2001, 0.0116, 0.3869]], "relaxed_in": "r²SCAN+U (U = 1.7 eV on Mn)", "starting_structure": "a calculated one from the Alexandria database"}, "ground_state": {"method": "r²SCAN+U", "program": "our DFT code", "energy_above_hull_meV_per_atom": 288, "magnetic_order": "ferrimagnetic", "kind_of_order_is_decided_in_this_method": false}, "notes_on_the_results": {"notes": ["The remaining notes are on the crystal's structure and ground state.", "Its opposed Mn moments are equal, as in an antiferromagnet, and it counts as ferrimagnetic only because no symmetry relates their sites.", "The crystal comes out as a metal with its U, which suits insulators: a U favours moments, and an order of charges or orbitals that would open a gap can be missed."]}, "run_times": {"this_property": ["Our DFT code, r²SCAN+U single point with Bader charges (16 atoms, 480 k-points, spin-polarised): 72 s on 16 vCPUs (AMD EPYC)."]}}